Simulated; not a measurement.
{"formula": "Mg6Se5S", "space_group": "C2/m", "property": "relaxed structure and formation energy", "method": {"name": "r²SCAN", "program": "dft", "known_error": "On compounds other than oxides and halides in our tests, it missed measured formation enthalpies by 0.06 eV per atom and volumes by 1.6% on average. Its competing phases and elements may have used any of our builds. Put on one zero, their energies agreed within 0.13 meV per atom in nine of ten, but about one magnetic run in fifty ended in another state."}, "notes": ["A learned potential took the relaxation's first steps, and DFT finished it. No distortion of lower symmetry was looked for, except any that an order of spins or orbitals brings, so the crystal may be unstable against one.", "The hull is built from a list of measured and predicted phases of these elements, in the same method. Most of those were relaxed by a learned potential and then loosely by DFT, which in a few left the potential's cell as it was.", "A label such as Mg1 counts that element's sites, in the structure's order.", "The formation energy is relative to hcp Mg, trigonal Se and orthorhombic S₈.", "Our list of phases has no other structure of this formula, so none was compared.", "The gap in r²SCAN is typically 20 to 30% too narrow, by our tests."], "values": {"formation_energy_eV_per_atom": -1.491, "energy_above_hull_meV_per_atom": 16, "cohesive_energy_eV_per_atom": 3.65, "band_gap_eV": 2.58, "gap_is_direct": false, "least_direct_gap_eV": 2.69, "density_g_per_cm3": 3.96, "volume_Å3_per_atom": 20.01, "magnetic_order": "none", "dimensions_of_bonding": 3, "is_polar": false, "nearest_neighbours_Å": {"Mg–S": 2.65, "Mg–Se": 2.7}, "neighbours": {"Mg1": "1 S at 2.65 Å and 5 Se (2 at 2.71, 2 at 2.73 and 1 at 2.77 Å) [MgSSe₅ octahedron]", "Mg2": "1 S at 2.66 Å and 5 Se at 2.70 to 2.77 Å [MgSSe₅ octahedron]", "Se1": "6 Mg (4 at 2.70 and 2 at 2.77 Å)", "Se2": "6 Mg (2 at 2.70, 2 at 2.71 and 2 at 2.77 Å)", "Se3": "6 Mg (2 at 2.72 and 4 at 2.73 Å)", "S": "6 Mg (2 at 2.65 and 4 at 2.66 Å)"}, "shortest_distances_of_other_pairs_Å": {"Mg–Mg": 3.74}, "lowest_mixture_of_other_formulas": [{"formula": "MgSe", "space_group": "P6_3mc", "share_of_atoms": 0.833, "formation_energy_eV_per_atom": -1.473, "structure_is_from": "the Materials Project"}, {"formula": "MgS", "space_group": "Fm-3m", "share_of_atoms": 0.167, "formation_energy_eV_per_atom": -1.677, "structure_is_from": "the Materials Project"}], "energy_above_that_mixture_meV_per_atom": 16}, "structure": {"cell": {"a": 6.65, "b": 11.519, "c": 6.648, "beta": 109.47}, "sites": [["Mg", "4i", 0.2573, 0, 0.7463], ["Mg", "8j", 0.2447, 0.3375, 0.7469], ["Se", "2a", 0, 0, 0], ["Se", "4g", 0, 0.3331, 0], ["Se", "4h", 0, 0.1669, 0.5], ["S", "2d", 0, 0.5, 0.5]], "relaxed_in": "r²SCAN", "before_relaxation": {"source": "a calculated one from the Alexandria database", "space_group": "C2/m", "cell": {"a": 6.691, "b": 11.595, "c": 6.69, "beta": 109.49}, "sites": [["Mg", "4i", 0.2579, 0, 0.747], ["Mg", "8j", 0.2446, 0.3377, 0.7464], ["Se", "2a", 0, 0, 0], ["Se", "4g", 0, 0.3328, 0], ["Se", "4h", 0, 0.1669, 0.5], ["S", "2d", 0, 0.5, 0.5]]}}, "notes_on_the_results": {"notes": ["Through its 5 Se and 1 S, each Mg shares edges with 12 Mg, and corners with 6 Mg (Mg–S/Se–Mg 178 to 180°).", "The MgSe in the mixture lies 11 meV per atom below a measured form, which is in space group Fm-3m (COD 9008673).", "The relaxed crystal is itself among the listed phases, one from Alexandria.", "No moments survive from a start with parallel spins.", "The band gap is indirect, from Γ to the zone-boundary point k = (0, 1, 0). The least direct gap lies at the zone-boundary point k = (0, 1, 0). Here k is in the reciprocal axes of the conventional cell."]}, "run_times": {"relaxation_and_ground_state": ["The learned potential PET-MAD, first guess at the structure, which DFT may not use (12 atoms): 8 s on 4 vCPUs (AMD EPYC).", "r²SCAN single point, 2 runs (12 atoms): 14 s (36 k-points, spin-polarised) and 20 s (180 k-points) on 4 vCPUs (AMD EPYC).", "r²SCAN relaxation (12 atoms, 36 k-points, 4 steps): 16 s on 4 vCPUs (Intel Xeon).", "r²SCAN single point with band energies (12 atoms, 36 k-points, bands at 97 k-points): 13 s on 16 vCPUs (AMD EPYC).", "r²SCAN single point with band energies (12 atoms, 36 k-points, bands at 51 k-points): 14 s on 4 vCPUs (AMD EPYC).", "Together these used 8.3 vCPU-minutes."]}}